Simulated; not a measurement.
{"formula": "MoNi2Ir", "space_group": "Pnma", "property": "optical response and colour of a metal", "method": {"name": "r²SCAN", "program": "dft", "known_error": "In our tests on 21 metals, its reflectance near 633 nm missed the measured one by 4 percentage points in the median, but by 19 to 28 in copper, TiN and AuAl₂, and in an earlier test by 38 in VN."}, "notes": ["The spectrum is that of independent particles, without local fields or spin–orbit coupling. The free electrons' damping isn't calculated, but taken as 0.1 eV. The transitions between bands are smeared by 0.1 eV, and their lifetimes, which would smooth peaks and dips, are left out.", "A reflectance is a flat surface's at normal incidence, and the colour is that of its mirror reflection in daylight. They and ε are means over polarisations. The film is free-standing and has that mean ε, and the sunlight is AM1.5G. The sphere is far smaller than the wavelength, and a value for a range is a mean over photon energy.", "The lowest plasmon is taken as the first energy at which ε₁ rises through zero with an ε₂ under 2, or under 5 if that zero is sharp."], "values": {"unscreened_plasma_energy_of_free_electrons_eV": 3.11, "least_unscreened_plasma_energy_over_polarisations_eV": 2.52, "polarisation_of_plasmon_and_onset": "along c", "lowest_plasmon_eV": null, "interband_onset_eV": null, "reflectance_percent": {"450 nm": 68, "550 nm": 65, "633 nm": 64, "650 nm": 63}, "permittivity_at_633_nm": {"ε1": 11, "ε2": 46}, "interband_ε2": {"0.5 eV": 91, "0.75 eV": 80, "1 eV": 58, "1.25 eV": 47, "1.5 eV": 40, "2 eV": 47, "3 eV": 30, "5 eV": 9.2}, "colour_CIELAB": {"L*": 85, "a*": 0, "b*": -2, "C*": 2}, "sunlight_absorbed_by_an_opaque_piece_percent": 34, "daylight_through_a_10_nm_film_percent": 8, "width_of_hyperbolic_range_eV": 0.0, "absorption_of_a_small_sphere_in_water_um2_per_um3": {"400 to 700 nm": 6.4, "700 to 1350 nm": 2.8}, "mean_interband_ε2_from_800_to_2500_nm": 62}, "structure": {"cell": {"a": 9.198, "b": 4.22, "c": 5.193}, "sites": [["Mo", "4c", 0.0787, 0.25, 0.2502], ["Ni", "4c", 0.0834, 0.25, 0.7404], ["Ni", "4c", 0.3369, 0.25, 0.0058], ["Ir", "4c", 0.3315, 0.25, 0.5017]], "relaxed_in": "r²SCAN", "starting_structure": "a calculated one from the Alexandria database"}, "ground_state": {"method": "r²SCAN", "program": "dft", "energy_above_hull_meV_per_atom": 0, "magnetic_order": "none"}, "notes_on_the_results": {"notes": ["The free electrons' plasma energy is 3.11 eV (2.5 along a, 3.2 along b and 3.5 along c). The plasmon is given for light polarised along c, where the crystal conducts best. That polarisation's ε₁ first rises through zero at 0.45 eV, but with an ε₂ of 112 that is too damped to count as a plasmon. That polarisation has no plasmon up to 24 eV.", "For light polarised along c, the ε₂ of the transitions between bands is already over 1 at 0.3 eV, the lowest energy that is looked at, so no onset is given.", "At 633 nm, depending on the polarisation, it reflects 64% along a, 62% along b and 64% along c, a contrast of 2 points.", "The absorption of a small sphere of it in water has no strong, clear peak between 0.5 and 5 eV, but rises to 50 μm² per μm³ by 5 eV. The sphere's plasmon needs ε₁ near −3.5 and a small ε₂.", "From 2.29 eV to 2.50 eV, ε₁ is negative for one polarisation and positive for another, and that is the widest of several such stretches. But to count as hyperbolic it has to be larger in size than ε₂ in both, and no such range is 0.05 eV wide. Within that stretch it comes nearest at 2.40 eV, where ε is 3.0 + 44i along a, −3.0 + 41i along b and −2.8 + 44i along c."]}, "run_times": {"this_property": ["r²SCAN single point with independent-particle optics (16 atoms, 280 k-points, 140-point k-mesh for the optics, 281 bands, k·p interpolation between the k-points): 4.9 min on 4 vCPUs (AMD EPYC)."]}}